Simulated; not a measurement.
{"formula": "Sr2HfO4", "space_group": "I4/mmm", "property": "point defect", "of": {"defect": "Sr on Hf's site"}, "method": {"name": "r²SCAN supercell at one k-point, searched from several starting structures in PBEsol, corrected for its size, and set against HSE06's band edges", "program": "VASP 6.6.1, with our DFT code for the band edges and the permittivity, and pydefect 0.10.1 for the correction"}, "notes": ["Charges from +2 to −2 were calculated, in a supercell of 63 atoms whose images lie 10.8 Å apart. There, at one mean-value k-point, away from Γ, VASP relaxed 14 defect structures with PBEsol, and then, with r²SCAN, the best at each charge that the defect held. A relaxation stops, often at its first step in the second functional, once it is predicted to gain under 4 meV more in the first or 8 meV in the second, and that gain is counted. One that runs out of steps may have up to 50 meV left. The size correction (after Kumagai and Oba) uses a static permittivity of 16 to 92 by axis.", "This Sr has no valence electron left to give once the defect's charge is −2, so at 0 the further holes are on the host's atoms. Only the nearest neighbours are listed, so longer bonds may be left out.", "The remaining notes are on the crystal's structure and ground state.", "The gap in r²SCAN is typically 20 to 30% too narrow, by our tests."], "caution": "Some of these results are doubtful; see the notes after them.", "structure": {"cell": {"a": 4.09, "c": 12.745}, "sites": [["Sr", "4e", 0, 0, 0.3526], ["Hf", "2a", 0, 0, 0], ["O", "4c", 0, 0.5, 0], ["O", "4e", 0, 0, 0.1643]], "relaxed_in": "r²SCAN", "starting_structure": "a calculated one from the Materials Project"}, "values": {"stable_charges": null, "transition_levels": null}, "ground_state": {"method": "r²SCAN", "program": "our DFT code", "energy_above_hull_meV_per_atom": 25, "magnetic_order": "none"}, "notes_on_the_results": {"notes": ["The perfect crystal gains by a distortion that a defect or a carrier set off in another calculation, so it is probably unstable at 0 K, and these numbers are for the undistorted form.", "The band edges are HSE06's, by our DFT code, 5.3 eV apart. Aligned by the mean electrostatic potential, HSE06's valence-band top lies 0.69 eV below r²SCAN's, and its conduction-band bottom 0.33 eV above r²SCAN's, whose gap is 4.25 eV with the supercell's settings. These values leave out spin–orbit coupling, which hardly changes the ground state's gap. Unless it is said below, a deep level stays put while those edges move, so its depth changes by that edge's shift.", "The defect's levels aren't settled, since at a charge of +2, 0, −1 and −2 the whole cell rearranged. Started from the same rearrangement, the perfect supercell gains nothing that matters in PBEsol, so the rearrangement is the defect's own, and reaches too far for this cell.", "The study goes on without counting those runs of the defect, so none of the numbers below is settled. That leaves no calculated state at a charge of −1 and −2, though one there may be stable. It may lie far lower, so any formation energy below may be far too high, and any charge beyond those that were calculated is a guess. As the Fermi level rises through the gap, the defect's charge goes from +1 to 0. (+1/0) lies 0.95 eV above the valence-band top and 4.31 eV below the conduction-band bottom.", "At a charge of 0, it has 6 O at 2.23 to 2.45 Å, where Hf had 6 O at 2.05 to 2.09 Å, and one O atom has moved 1.1 Å off its site, and two O have formed a bond of 1.50 Å. At a charge of +1, with one unpaired electron and 70% of the atoms' spin on two O, it has 6 O at 2.23 to 2.37 Å, where Hf had 6 O at 2.05 to 2.09 Å, and one O atom has moved 1.1 Å off its site, and two O have formed a bond of 1.50 Å.", "Formation energy, not settled: 5.43 eV with the Fermi level in mid-gap (4.47 eV at the valence-band top and 5.43 eV at the conduction-band bottom), under the conditions of growth that favour the defect most, with chemical potentials, counted from the elements at 0 K, of −4.85 eV for Sr and −10.11 eV for Hf, in equilibrium with O₂ gas at 1000 K and 1 bar, solid SrO from the Materials Project and solid SrHfO₃ from the Materials Project. Under the conditions that favour it least, it costs 4.85 eV more. These energies put the crystal 25 meV per atom above its competing phases of other formulas, which is within the functional's error, so it is taken as level with them, which narrows the chemical potentials' range or fixes them.", "At a charge of +1 the defect can capture an electron from the conduction-band bottom, which frees 4.31 eV. Its luminescence isn't settled, since its levels aren't, so these numbers are only for information. The atoms then move, by 4.8 amu^½ Å in mass-weighted distance, and give 0.73 eV to phonons, so the emission peaks at 3.58 eV. Of that relaxation, 0.46 eV is the correction for the cell's size, mostly for the ions' polarisation beyond it. The motion and its forces are only those within the cell. By the forces that set off that motion, the phonons' mean energy is 45 meV, and so the Huang–Rhys factor is 16. That makes the band 0.43 eV wide at half its height in the cold, and 0.51 eV at 300 K. The two states' parabolas cross 4.4 eV up, which is the classical barrier to capture without light. Any error in HSE06's gap passes into these energies.", "At a charge of +2, +1, 0, −1 and −2 at least one starting structure didn't settle, or rearranged the whole cell, and is left out.", "These further numbers aren't settled. States at a charge of +2, 0, −1 and −2 aren't counted, since the whole cell rearranged. If they are counted, then by r²SCAN's own states, at +2, +1, 0, −1 and −2, (+2/0) lies 0.38 eV above the valence-band top, (0/−2) lies 0.85 eV above the valence-band top and the uncounted state at a charge of −1 misses being stable by 0.05 eV. A carrier in a wide orbital is counted from its band edge there, and moves with it from r²SCAN to HSE06. The energy of so spread a hole depends on the cell. At its one k-point, the perfect crystal's highest filled level lies 0.10 eV below the valence-band top. The formation energy in mid-gap is then 1.05 eV, under the conditions of growth that favour the defect most.", "The remaining notes are on the crystal's structure and ground state.", "Another structure of this formula, one from the Materials Project in space group P4_2/ncm, lies 13 meV per atom below the crystal."], "on_the_method": {"known_error": "This sort of defect wasn't checked systematically, but donors' levels deeper than 0.1 eV were 0.4 eV from measured ones on average, and anion vacancies' 0.6 eV; formation energies were 0.5 eV off for Schottky and Frenkel pairs, nearly all in halides, and a like calculation of neutral oxygen vacancies was 0.8 eV off."}}, "run_times": {"this_property": ["Our DFT code, r²SCAN single point (7 atoms, 100 k-points): 8 s on 4 vCPUs (AMD EPYC).", "Our DFT code, HSE06 single point with band energies (7 atoms, 75 k-points, bands at 3 k-points): 24 s on 16 vCPUs (AMD EPYC).", "Our DFT code, r²SCAN single point with band energies (7 atoms, 243 k-points, bands at 4 k-points): 8 s on 4 vCPUs (AMD EPYC).", "Our DFT code, r²SCAN DFPT Γ-point phonons, permittivity and Born charges with their ground state (7 atoms, 100 k-points, further k-points of its own for the field's response): 38 s on 4 vCPUs (AMD EPYC).", "pydefect, finite-size charge corrections, 16 runs: 2 to 3 s each on 4 vCPUs (AMD EPYC), summing to 46 s.", "Its runs, timed or not, include those on the perfect crystal, and any on an element, but not those behind its hull of competing phases."]}}